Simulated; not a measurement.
{"material": "amorphous Si₆₇La₂₃B₅Mg₅ oxide", "family": "silicate glasses and oxynitrides", "design": {"base": "Si", "second": "B", "second_percent": 5, "third": "La", "third_percent": 23, "fourth": "Mg", "fourth_percent": 5, "nitrogen": 0}, "nominal_atomic_percent": {"B": 1.78, "La": 8.19, "Mg": 1.78, "O": 64.41, "Si": 23.84}, "method": "The learned potential PET-MAD-S 1.6 cooled 6 melts of about 101 atoms (starting temperature 4000 to 4400 K) at 110 to 120 K/ps, with its pressure corrected to DFT's, to 45% of their starting temperature, and then to 300 K in a few ps. r²SCAN+rVV10 then relaxed each glass's atoms and volume at 0 K. Springs kept the hot anions from pairing. So fast a quench leaves more disorder than a real glass has, and the composition may really crystallise or unmix. VASP then calculated the cells in r²SCAN+rVV10 at one k-point, without spin. A cell counts as relaxed if no force is over 0.15 eV/Å. A learned potential proposes how the ions follow a strain or a field, and directions in which it slides are pinned. That can leave one cell's modulus a fifth too high. The moduli are Voigt's averages, an upper bound. Neighbours are counted within 1.32 times the cation's usual distance to its three nearest anions, and their means are over the cations. The mean bond length averages each kind of bond's median. The formation energy is from the elements' crystals and molecules, whose runs had their own cutoff and k-meshes, with no correction. ε∞ and the Born charges are plain r²SCAN's. The spectrum is VASP's r²SCAN+U, with a U of 3 eV on La's 4f shell, in Dudarev's form. It is of independent electrons on a 2×2×2 mesh, with the empty bands raised by HSE06's shift from r²SCAN+U's levels. Tauc's line is fitted where α is 30,000 to 200,000 per cm, and no gap is given where it ends well below the cells' lowest transitions. The index is at 633 nm, from ε∞ in a finite field, with that spectrum's dispersion.", "check_against_measurements": {"summary": "Against measurements on dense films and bulk glasses of oxides and oxynitrides, this method's mean error, and its root-mean-square error in a change, were: density 1% low and 5% (45 cases); Young's modulus 18% low and 21% (29 cases); index 1% high and 3% (34 cases); dielectric constant κ 3% low and 37% (76 cases); Tauc gap 13% low and 23% (31 cases, and 1 with no value). Over amorphous materials of all sorts, they were 1% high and 2% for 50 bond lengths, and 1% high and 13% for 53 coordination numbers. No formation energy or thermal conductivity was compared. Those cases had no U on La, so the Tauc gap and the index with it haven't been compared with measurements.", "properties": {"density": {"bar": "met", "least_change_taken_as_resolved": "12%"}, "Young's modulus": {"bar": "missed, with an error in a change of 21% (23% among films), against a bar of 11% and 64% for predicting no change", "least_change_taken_as_resolved": "26%"}, "refractive index": {"bar": "missed, with an error in a change of 4.1% among films, against a bar of 3.5% and 19% for predicting no change", "least_change_taken_as_resolved": "7%"}, "dielectric constant κ": {"bar": "missed, with an error in a change of 37% (45% among films), against a bar of 15% and 90% for predicting no change", "least_change_taken_as_resolved": "57%"}, "Tauc gap": {"bar": "missed, with an error in a change of 23%, against a bar of 9% and 39% for predicting no change", "least_change_taken_as_resolved": "26%"}, "mean bond length": {"bar": "missed, with an error in a change of 2.7% among films, against a bar of 2% and 22% for predicting no change", "least_change_taken_as_resolved": "4%"}, "mean coordination number": {"bar": "missed, with an error in a change of 13% (15% among films), against a bar of 10% and 69% for predicting no change", "least_change_taken_as_resolved": "17%"}}}, "density_g_per_cm3": {"mean": 3.332, "standard_error": 0.07, "cells": 6}, "youngs_modulus_gpa": {"mean": 64.609, "standard_error": 3.529, "cells": 6}, "refractive_index": {"mean": 1.638, "standard_error": 0.007, "cells": 4}, "static_dielectric_constant": {"mean": 8.011, "standard_error": 0.324, "cells": 4}, "tauc_gap_ev": {"mean": 6.548, "standard_error": 0.026, "cells": 4}, "mean_coordination": {"mean": 4.637, "standard_error": 0.047, "cells": 6}, "mean_bond_length_angstrom": {"mean": 1.935, "standard_error": 0.009, "cells": 6}, "formation_energy_ev_per_atom": {"mean": -3.14, "standard_error": 0.009, "cells": 6}, "reuss_lower_bound_on_youngs_modulus_gpa": 54.558, "neighbours": {"B": {"O": {"number": 3.091, "median_distance_angstrom": 1.385}}, "La": {"O": {"number": 6.837, "median_distance_angstrom": 2.508}}, "Mg": {"O": {"number": 4.636, "median_distance_angstrom": 2.036}}, "O": {"B": {"number": 0.087, "median_distance_angstrom": 1.385}, "La": {"number": 0.861, "median_distance_angstrom": 2.508}, "Mg": {"number": 0.131, "median_distance_angstrom": 2.036}, "Si": {"number": 1.483, "median_distance_angstrom": 1.625}}, "Si": {"O": {"number": 4.007, "median_distance_angstrom": 1.625}}}, "spectrum": {"note": "Near and below the gap it includes the defect states that so fast a quench leaves.", "photon_energy_ev": [5.5, 6.0, 6.5, 7.0, 7.5, 8.0, 8.5, 9.0, 9.5], "epsilon_2": [0.0, 0.003, 0.028, 0.133, 0.406, 0.88, 1.511, 1.935, 2.163]}, "notes_on_the_results": {"remarks": ["HSE06's highest filled and lowest empty levels at Γ, which may be a defect's, lie 5.73, 5.97, 5.56, 5.93 eV apart in the cells. It puts the six levels on each side of the gap 1.18 eV further apart, on average, than r²SCAN+U does.", "Tauc's line is fitted to the cells' mean r²SCAN+U spectrum of independent electrons, raised by that much, where α is 30,000 to 200,000 cm⁻¹. α first reaches 10,000 cm⁻¹ at 6.70 eV and 100,000 cm⁻¹ at 7.65 eV.", "The cells' own indices are 1.622, 1.635, 1.654, 1.641, and those cells' mean density is 3.402 g/cm³."]}, "run_times": ["melt and quench on the learned potential PET-MAD-S 1.6 (with VASP's single points, to correct its pressure), 6 runs (99 to 101 atoms): 6,932 to 10,114 s each on 4 vCPUs (AMD EPYC).", "r²SCAN+rVV10 relaxation in VASP, 6 runs (99 to 101 atoms): 289 to 2,607 s each on 16 vCPUs (AMD EPYC, Intel Xeon).", "r²SCAN response to a field in VASP, 4 runs (99 to 101 atoms): 2,161 to 2,559 s each on 16 vCPUs (AMD EPYC).", "r²SCAN response to a field in VASP (again, by damped steps, as the Born charges had missed their sum rule) (101 atoms): 2,897 s on 16 vCPUs (AMD EPYC).", "r²SCAN+rVV10 force constants in VASP, 4 runs (99 to 101 atoms): 567 to 1,210 s each on 16 vCPUs (AMD EPYC, Intel Xeon).", "r²SCAN+rVV10 elastic constants in VASP, 6 runs (99 to 101 atoms): 1,304 to 2,407 s each on 16 vCPUs (AMD EPYC, Intel Xeon).", "HSE06 levels in VASP, 4 runs (99 to 101 atoms): 181 to 308 s each on 16 vCPUs (AMD EPYC, Intel Xeon).", "r²SCAN+U levels in VASP, 4 runs (99 to 101 atoms): 182 to 226 s each on 4 vCPUs (AMD EPYC, Intel Xeon).", "r²SCAN+U optical spectrum in VASP, 4 runs (99 to 101 atoms): 553 to 1,250 s each on 16 vCPUs (AMD EPYC)."]}